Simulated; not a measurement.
{"formula": "VPd8Al2", "space_group": "C2/m", "property": "orbital make-up of the electronic states", "method": {"name": "r²SCAN, with Löwdin's projections of the states", "program": "our DFT code", "known_error": "In our tests on 61 crystals, our DFT code and VASP agreed within 0.05 eV on a centre and 1 point on a share nine times in ten, but another choice of orbitals often changes a share by 10 to 60% of itself, and typically moves a centre by 0.1 eV, or by 0.3 for an early metal's d and 0.7 for a metal's p."}, "notes": ["Our DFT code projects the states on free atoms' orbitals, made orthogonal by Löwdin's method, and our own script averages over energy, so counts and shares are approximate.", "A shell's centre is the mean energy of the middle 80% of its filled states, over all its element's atoms, and its marks are the means around their 10% and 90% points. Its count includes its share of the bonds, so a formally empty shell has one too.", "Energies are from the Fermi level, and states are counted down to −12 eV, or −17 for V 3d and Al 3p. A shell may have gaps between its marks, so its centre is a mean and needn't be a level. Weight in a distant band can pull a mark far out, and the centre too.", "Densities of states are of both spins, and are converged to about 5%, except beside narrow peaks and in dips. Those at the Fermi level are averaged over about 0.1 eV, so beside a steep edge they take in its tail.", "The rest of the states lies in shells that aren't named, such as most elements' outer s, or in no orbital, as between the atoms. Most metals' empty p shells aren't projected on, so their neighbours' counts and shares take in part of that weight.", "The remaining notes are on the crystal's structure and ground state.", "r²SCAN can give a metal moments that are too large, or that the real one lacks, and can choose the wrong order."], "structure": {"cell": {"a": 13.566, "b": 4.038, "c": 6.227, "beta": 109.87}, "sites": [["V", "2a", 0, 0, 0], ["Pd", "4i", 0.1059, 0, 0.4621], ["Pd", "4i", 0.1769, 0, 0.9288], ["Pd", "4i", 0.3487, 0, 0.7903], ["Pd", "4i", 0.4598, 0, 0.2676], ["Al", "4i", 0.2836, 0, 0.3446]], "relaxed_in": "r²SCAN", "starting_structure": "a calculated one from the Alexandria database"}, "values": {"filled_shells": {"V 3d": {"electrons_per_atom": 3.6, "centre_eV": -1.88, "lower_mark_eV": -4.5, "upper_mark_eV": -0.2}, "Pd 4d": {"electrons_per_atom": 9.3, "centre_eV": -3.06, "lower_mark_eV": -5.0, "upper_mark_eV": -1.1}, "Al 3p": {"electrons_per_atom": 2.0, "centre_eV": -3.97, "lower_mark_eV": -6.4, "upper_mark_eV": -0.8}}, "states_at_the_fermi_level_per_eV_per_atom": 0.44, "mean_states_per_eV_per_atom_in_ranges_from_the_fermi_level": {"−1.5 to 0 eV": 0.94, "−0.3 to 0 eV": 0.52, "0 to 0.3 eV": 0.47, "0 to 1.5 eV": 0.47}, "shares_at_the_fermi_level_percent": {"Pd 4d": 42, "V 3d": 28, "Al 3p": 12, "the rest": 19}, "states_at_the_fermi_level_per_eV_per_atom_of_its_element": {"V 3d": 1.34, "Pd 4d": 0.25, "Al 3p": 0.28}}, "ground_state": {"method": "r²SCAN", "program": "our DFT code", "energy_above_hull_meV_per_atom": 40, "magnetic_order": "antiferromagnetic"}, "notes_on_the_results": {"notes": ["Within 1.5 eV of the Fermi level the density of states, per eV and atom and averaged over about 0.1 eV, is highest (1.54) at the lower end of that range. Within 1.5 eV of the Fermi level it is lowest (0.34) at +1.40 eV."]}, "run_times": {"this_property": ["Our DFT code, r²SCAN single point with density of states (22 atoms, 6×6×6 k-mesh, 1,210-point k-mesh for the density of states, spin-polarised): 30 min on 32 vCPUs (Intel Xeon).", "Our DFT code, r²SCAN single point with density of states (22 atoms, 648 k-points, 1,210-point k-mesh for the density of states, spin-polarised): 55 min on 16 vCPUs (AMD EPYC).", "Together these used 31 vCPU-hours."]}}